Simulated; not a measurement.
{"formula": "BaGaN", "space_group": "Cm", "property": "magnetic ground state among collinear orders", "method": {"name": "r²SCAN", "program": "dft", "known_error": "On metals with no moment on V to Ni or in an f shell in our tests, it told rightly whether a magnet has a net moment or is an antiferromagnet in 4 of 7, gave moments to 7 of 18 that have no magnetic order, and made weak magnets' moments several times too large. Its competing phases and elements may have used any of our builds. Put on one zero, their energies agreed within 0.13 meV per atom in nine of ten, but about one magnetic run in fifty ended in another state."}, "notes": ["The moments are spins alone, and a site's is that within a sphere whose radius is about 0.4 of its atom's shortest bond.", "A label such as N1 counts that element's sites, in the structure's order."], "caution": "Some of these results are doubtful; see the notes after them.", "values": {"magnetic_order": "antiferromagnetic", "kind_of_order_is_decided_in_this_method": true, "net_moment_μB_per_formula_unit": 0.0, "site_moments_μB": {"N1": [0.23, -0.23], "N2": [0.23, -0.23]}, "list_of_orders": [{"order": "spins opposed in all of the N1–N2 pairs at 3.62 Å and all at 8.09 Å", "energy_meV_per_magnetic_atom": -54}, {"order": "the ground state's order (spins opposed in all of the N1–N2 pairs at 3.62 Å and none at 8.09 Å)", "energy_meV_per_magnetic_atom": -54}, {"order": "spins opposed in half of the N1–N2 pairs at 3.62 Å and none at 8.09 Å", "energy_meV_per_magnetic_atom": -22}, {"order": "spins opposed in half of the N1–N2 pairs at 3.62 Å and all at 8.09 Å", "energy_meV_per_magnetic_atom": -21}, {"order": "parallel spins (0.1 μB on N)", "energy_meV_per_magnetic_atom": 0}]}, "structure": {"cell": {"a": 7.561, "b": 4.308, "c": 8.878, "beta": 95.16}, "sites": [["Ba", "2a", 0, 0, 0], ["Ba", "2a", 0.0625, 0, 0.583], ["Ga", "2a", 0.363, 0, 0.2964], ["Ga", "2a", 0.6963, 0, 0.2969], ["N", "2a", 0.2986, 0, 0.8493], ["N", "2a", 0.4195, 0, 0.7629]], "relaxed_in": "r²SCAN", "starting_structure": "a calculated one from the Alexandria database"}, "ground_state": {"method": "r²SCAN", "program": "dft", "energy_above_hull_meV_per_atom": 120}, "notes_on_the_results": {"notes": ["By their coarse meshes of k-points, the list's energies can be several meV off.", "Another structure of this formula, one from Alexandria in space group C2/m, lies 66 meV per atom below the crystal.", "Spins are parallel out to 1.24 Å, and opposed in all of the N1–N2 pairs at 3.61 Å and in none of the N1–N1 pairs at 4.31 Å. The spins form alternating (101) layers, 2.7 Å apart. Only some starts reach its moments, and DFT often gives such a metal moments that the real one lacks, so this one's may not be real.", "This is the lowest state found from eight collinear starts. The list's distances and energies, per N, are from rougher runs with fewer k-points, on the structure relaxed from parallel spins. With the two compared states relaxed and with the full k-points, this state lies 57 meV per N below parallel spins. The order that is lowest in the list ends 0.7 meV per N above this one. The list leaves out the state without moments, which lies at +14.7."]}}